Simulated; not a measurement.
{"formula": "CrRh3Pt2", "space_group": "Cmmm", "property": "magnetic ground state among collinear orders", "method": {"name": "r²SCAN", "program": "dft", "known_error": "On metals of V to Ni other than oxides and halides in our tests, it told rightly whether a magnet has a net moment or is an antiferromagnet in 82 of 96, made strong magnets' net moments 14% too large on average, and gave moments to 13 of 22 that have no magnetic order. Its competing phases and elements may have used any of our builds. Put on one zero, their energies agreed within 0.13 meV per atom in nine of ten, but about one magnetic run in fifty ended in another state."}, "notes": ["The moments are spins alone, and a site's is that within a sphere whose radius is about 0.4 of its atom's shortest bond.", "A label such as Rh1 counts that element's sites, in the structure's order.", "The values with spin–orbit coupling rest on a further run, with no atom moved and the spins started along c. All the others leave it out.", "r²SCAN puts the magnetic metals Cr, Fe and Co too low in energy beside many of their compounds, so one that has been made can seem unstable, most of all where that element is among its competing phases.", "Plain r²SCAN's moments in the antiferromagnetic metals that we tested were about right where the measured ones are large, but 1 to 2 μB too high where those are about 2 μB or less. Plain r²SCAN also gives moments, small or large, to many metals that have no magnetic order."], "caution": "Some of these results are doubtful; see the notes after them.", "structure": {"cell": {"a": 3.836, "b": 11.507, "c": 7.674}, "sites": [["Cr", "4i", 0, 0.1656, 0], ["Rh", "4k", 0, 0, 0.2437], ["Rh", "8n", 0, 0.3304, 0.2374], ["Pt", "2b", 0.5, 0, 0], ["Pt", "2c", 0.5, 0, 0.5], ["Pt", "4j", 0, 0.1678, 0.5]], "relaxed_in": "r²SCAN", "starting_structure": "a calculated one from the Alexandria database"}, "values": {"magnetic_order": "antiferromagnetic", "kind_of_order_is_decided_in_this_method": true, "net_moment_μB_per_formula_unit": 0.0, "site_moments_μB": {"Cr": [2.59, -2.59], "Rh1": [0.14, -0.14], "Rh2": [0.08, -0.08], "Pt1": [0.07, -0.07]}, "with_spin_orbit": {"sizes_of_spin_moments_μB": {"Cr": 2.59}}, "without_it_on_the_same_k_points": {"sizes_of_spin_moments_μB": {"Cr": 2.59}}, "list_of_orders": [{"order": "the ground state's order (spins opposed in all of the Cr–Cr pairs at 2.79 Å, none at 3.73 Å and all at 7.67 Å)", "energy_meV_per_magnetic_atom": -54}, {"order": "spins opposed in all of the Cr–Cr pairs at 2.79 Å, none at 3.73 Å and none at 7.67 Å", "energy_meV_per_magnetic_atom": -29}, {"order": "spins opposed in all of the Cr–Cr pairs at 2.79 Å, all at 3.73 Å and none at 7.67 Å", "energy_meV_per_magnetic_atom": -7.5}, {"order": "spins opposed in all of the Cr–Cr pairs at 2.79 Å, all at 3.73 Å and all at 7.67 Å", "energy_meV_per_magnetic_atom": -5.5}, {"order": "parallel spins", "energy_meV_per_magnetic_atom": 0}]}, "ground_state": {"method": "r²SCAN", "program": "dft", "energy_above_hull_meV_per_atom": 68}, "notes_on_the_results": {"notes": ["By their coarse meshes of k-points, the list's energies can be several meV off.", "Spins are opposed in all of the Cr–Cr pairs at 2.73 Å and in none at 3.81 Å.", "This is the lowest state found from 14 collinear starts. The list's distances and energies, per Cr, are from rougher runs with fewer k-points, on the structure relaxed from parallel spins. With the two compared states relaxed and with the full k-points, this state lies 64 meV per Cr below parallel spins. The list leaves out further states, from +4.5 up."]}}